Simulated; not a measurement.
{"formula": "PaS4I", "space_group": "P2_1/m", "property": "spin–orbit splittings at the band edges", "method": {"name": "r²SCAN with spin–orbit coupling", "program": "dft", "known_error": "In our tests on 11 semiconductors with no atom heavier than tellurium, r²SCAN's split-off energies were typically 5% under the measured ones (in Carrier and Wei, arXiv:cond-mat/0403409), while its gaps are usually too narrow, and its spin splittings have had only one test against measurement (Sakano et al., arXiv:1205.3005)."}, "notes": ["The bands, and so the gap, were made self-consistent with spin–orbit coupling, with no atom moved.", "The crystal has an inversion, which with time reversal keeps every level twofold, so no band's spins are split.", "Coordinates of k are in the reciprocal axes of the conventional cell.", "The remaining notes are on the crystal's structure and ground state.", "Few compounds of Pa have been made, so a missing competing phase is likelier than usual.", "The gap in r²SCAN+rVV10 is typically 20 to 30% too narrow, by our tests.", "With spin–orbit coupling a gap in r²SCAN+rVV10 is usually too narrow, so it needn't be nearer the real one than the gap without."], "structure": {"cell": {"a": 7.41, "b": 7.529, "c": 7.165, "beta": 117.26}, "sites": [["Pa", "2e", 0.0601, 0.25, 0.0485], ["S", "4f", 0.0609, 0.518, 0.3017], ["S", "4f", 0.2359, 0.5156, 0.9299], ["I", "2e", 0.4881, 0.25, 0.3922]], "relaxed_in": "r²SCAN+rVV10", "starting_structure": "a calculated one from the Alexandria database"}, "values": {"r²SCAN_gap_without_the_coupling_eV": 1.1, "r²SCAN_gap_with_the_coupling_eV": 0.95, "valence_top_at": "zone-boundary point k = (0.5, 0, 0)", "conduction_bottom_at": "near k = (0.01, 0.25, 0)", "valence_spin_splitting_meV": 0, "valence_spin_splitting_coefficient_α_eV_Å": 0, "conduction_spin_splitting_meV": 0, "conduction_spin_splitting_coefficient_α_eV_Å": 0}, "ground_state": {"method": "r²SCAN+rVV10", "program": "dft", "energy_above_hull_meV_per_atom": 15, "magnetic_order": "none"}, "notes_on_the_results": {"notes": ["Without the coupling, neither edge is a threefold level that lies clear of the other bands, so no split-off energy is given."]}, "run_times": {"this_property": ["r²SCAN single point, 2 runs (12 atoms): 11 s (36 k-points) and 26 s (120 k-points) on 4 vCPUs (Intel Xeon).", "r²SCAN single point with band energies (12 atoms, 36 k-points, bands at 75 k-points): 7 s on 16 vCPUs (Intel Xeon).", "r²SCAN single point with band energies (12 atoms, 36 k-points, bands at 18 k-points): 14 s on 4 vCPUs (Intel Xeon).", "r²SCAN+SOC single point with band energies (12 atoms, 36 k-points, with a search for the band edges over many further k-points): 19 s on 16 vCPUs (Intel Xeon).", "Together these used 10 vCPU-minutes."]}}